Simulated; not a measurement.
{"formula": "Mg2CuZn", "space_group": "P4/mmm", "property": "electric field gradients and quadrupole couplings", "method": {"name": "r²SCAN", "program": "dft", "known_error": "In our tests on 74 crystals, 83 quadrupole couplings of various elements lay typically 10% from the measured ones, and within 25% four times in five, though small ones can be far off."}, "notes": ["The gradients are for atoms at rest. Vzz is the tensor's principal value of largest size. A coupling is the size of eQVzz/h, for the isotope's tabulated quadrupole moment Q (Stone, IAEA, INDC(NDS)-0833, 2021)."], "caution": "Some of these results are doubtful; see the notes after them.", "structure": {"cell": {"a": 3.166, "c": 6.465}, "sites": [["Mg", "2g", 0, 0, 0.2363], ["Cu", "1c", 0.5, 0.5, 0], ["Zn", "1d", 0.5, 0.5, 0.5]], "relaxed_in": "r²SCAN", "starting_structure": "a calculated one from the Alexandria database"}, "values": {"sites": {"Mg": {"Vzz_1e21_V_per_m2": 0.08, "asymmetry": 0.0, "isotope": "25Mg", "quadrupole_coupling_size_MHz": 0.402, "highest_NQR_line_MHz": 0.121}, "Cu": {"Vzz_1e21_V_per_m2": 0.64, "asymmetry": 0.0, "Vzz_axis": "along c", "isotope": "63Cu", "quadrupole_coupling_size_MHz": 3.39, "highest_NQR_line_MHz": 1.69}, "Zn": {"Vzz_1e21_V_per_m2": -0.5, "asymmetry": 0.0, "isotope": "67Zn", "quadrupole_coupling_size_MHz": 1.46, "highest_NQR_line_MHz": 0.439}}}, "ground_state": {"method": "r²SCAN", "program": "dft", "energy_above_hull_meV_per_atom": 83, "magnetic_order": "none"}, "notes_on_the_results": {"notes": ["By Löwdin's projections, Cu's d orbitals hold 9.86 electrons, and dxy + dx²−y² − (dxz + dyz)/2 − dz² is 0.00, with z along the axis of Vzz. These counts move charge from anions to cations, so they compare only between sites with like neighbours, and to about 0.03 electron. A positive imbalance makes Vzz more positive, but uneven p orbitals, which aren't counted, often outweigh it.", "At Mg and Zn, a coarser mesh of k-points may change the gradient by up to a quarter, or by 0.04 × 10²¹ V/m² where it is small.", "The remaining notes are on the crystal's structure and ground state.", "Another structure of this formula, one from Alexandria in space group Cmcm, lies 60 meV per atom below the crystal."]}, "run_times": {"this_property": ["r²SCAN single point with electric field gradients (4 atoms, 15,000 k-points): 25 s on 16 vCPUs (Intel Xeon).", "r²SCAN single point with electric field gradients (4 atoms, 5,832 k-points): 20 s on 4 vCPUs (Intel Xeon).", "r²SCAN single point (4 atoms, 3,150 k-points): 28 s on 4 vCPUs (Intel Xeon).", "Together these used 9.9 vCPU-minutes."]}}